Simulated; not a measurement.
{"material": "amorphous SiO₂/largely crystalline HfO₂ with an oxide layer of 75% Ta and 25% V", "family": "dipole layers between amorphous silica and largely crystalline hafnia", "design": {"dopant": "Ta", "codopant": "V", "share": 25}, "added_cations_1e14_per_cm2": {"Ta": 5.44, "V": 1.81}, "method": "Learned potentials made this structure. NEP89 quenched the two films, and PET-MAD relaxed them, and then, with every mass set to 25 u, melted the middle of the stack at 5000 K, held it at 3200 K for 4.5 ps, cooled it to 1400 K in 9 ps and then to 100 K, and relaxed it. r²SCAN at 500 eV (PAW, Γ point, dipole correction) then relaxed it for up to 12 steps, towards 0.12 eV/Å. Atoms tagged 0 stayed where the potentials put them, and those tagged 2 moved as one body. The undoped stacks' and crystalline oxides' values were calculated beforehand in the DFT code, with the same PAW files. A threshold shift is the vacuum step of a blank, which is the same stack with a layer of HfO₂, less this stack's.", "check_against_measurements": "This method missed its check: for six elements, differences between mean shifts were 0.32 V off, where 0.25 was allowed and predicting no change gives 0.44. That supports a large change's direction, and not its size. The other quantities are unchecked. No measured shift was compared for V.", "limits": "There is no silicon channel, gate metal or fixed charge, and the layer was put at the interface by hand. The potentials have no explicit long-range electrostatics. PET-MAD's energies favour large dipoles more than r²SCAN's do, so it probably exaggerates differences between layers. The slab's free faces can set its gap. The melt's height is fixed by an assumed volume for each oxide, which the added thickness mostly repeats.", "note": "This is one small glass. Its step scatters from glass to glass by 0.6 to 1.2 V, depending on the layer, so only the mean of many is a prediction. A state's shares are as the DFT code divides it among the atoms, and another division would give other shares.", "zero_of_the_shifts": "The blank only adds HfO₂ to HfO₂, which should shift nothing, yet its vacuum step lies 0.26 ± 0.05 V from that of the stack with no layer, for an unknown cause. So the zero of these shifts is unsure by about that much, and those from the blank were mostly more negative than the measured ones. This layer's mean shift is negative from the blank and positive from the stack with no layer, so the calculation doesn't show which way it moves a threshold.", "threshold_shift_of_all_cells_V": {"mean": -0.199, "standard_error": 0.051, "cells": 126, "mean_from_the_stack_with_no_layer": 0.058}, "r2SCAN": {"vacuum_step_hafnia_less_silica_eV": -1.152, "slab_gap_eV": 2.136, "highest_filled_state_shares": {"O": 0.95, "Si": 0.0, "Hf": 0.05, "Ta": 0.0, "V": 0.0}, "lowest_empty_state_shares": {"O": 0.24, "Si": 0.0, "Hf": 0.01, "Ta": 0.05, "V": 0.69}, "threshold_shift_V": 0.236, "largest_force_left_eV_per_angstrom": 0.167, "dopants": {"Ta": {"effective_coordination_number": 4.76, "oxygen_bond_angstrom": 1.927, "share_of_its_oxygens_on_Si": 0.08, "share_of_its_oxygens_on_Hf": 0.6}, "V": {"effective_coordination_number": 3.36, "oxygen_bond_angstrom": 1.73, "share_of_its_oxygens_on_Si": 0.0, "share_of_its_oxygens_on_Hf": 0.14}}, "Si_O_Si_bridges": 45, "oxygens_on_one_Si": 6, "O_O_bonds": 0}, "structure_from_the_learned_potentials": {"cell_angstrom": [10.5, 10.5, 30.0], "elements": "O O O O O O O O O O Si O O Si O Si O Si Si Si O O Si O Si Si O O O O O O O O O Si Si Si Si O O O O Si Si Si Si O O O O O O Si O Si Si Si O Si Si O O O Si O O O O O O O O O Hf O O Hf O O O O Hf Hf O Hf Hf O O O O O O O Hf Hf Hf O O O Hf O O O O Hf O O O O O Hf Hf O O O O Hf O O O Hf Hf O O Hf Hf O O O Hf O Hf O O Hf Hf O Hf O Hf O O O O O O O O Ta O O Ta O O Ta Ta O O O O O Ta V O O O O V Ta O O", "tags": "1111110101100110011011001100011111101000000011001010110101000101010000002122121222221111211211111221122111122212122222112121221122222111112122111111111111111111111111111111", "positions_angstrom": [[1.804, 4.594, 11.397], [5.668, 7.854, 10.718], [9.705, 10.139, 10.878], [1.507, 0.342, 9.678], [9.813, 4.428, 10.784], [10.319, 0.406, 13.366], [4.453, 9.65, 6.798], [8.098, 5.876, 15.484], [8.537, 1.467, 6.35], [8.725, 6.886, 10.843], [3.295, 5.091, 11.782], [7.376, 3.233, 5.037], [0.946, 4.693, 7.039], [3.762, 6.81, 14.164], [5.922, 0.101, 10.61], [6.876, 3.673, 8.96], [5.668, 2.308, 6.562], [6.321, 0.411, 12.15], [1.827, 1.853, 10.139], [7.638, 4.477, 6.078], [7.438, 4.762, 9.986], [6.972, 2.128, 9.448], [7.037, 1.801, 5.822], [3.736, 7.984, 8.858], [3.939, 2.334, 12.281], [10.481, 10.294, 9.508], [4.227, 7.091, 6.451], [0.634, 2.072, 6.63], [2.06, 8.692, 6.932], [8.993, 8.644, 12.838], [3.032, 5.695, 13.273], [3.915, 5.981, 10.566], [7.896, 0.674, 12.417], [0.726, 2.229, 11.282], [0.01, 3.492, 13.243], [10.15, 5.696, 7.062], [8.537, 7.122, 12.456], [1.544, 3.213, 7.368], [5.978, 0.838, 9.209], [6.539, 0.26, 5.445], [0.088, 8.867, 8.764], [5.784, 6.479, 8.427], [7.687, 3.846, 7.576], [4.573, 2.698, 7.688], [5.76, 8.042, 12.324], [4.786, 7.018, 9.643], [0.469, 8.68, 7.182], [9.09, 5.178, 5.937], [6.94, 7.068, 12.875], [5.279, 3.87, 8.602], [6.065, 9.514, 12.882], [10.352, 9.984, 6.406], [3.26, 1.842, 10.882], [9.228, 10.208, 12.417], [9.738, 0.863, 8.537], [0.437, 3.78, 11.688], [5.798, 6.813, 6.82], [8.893, 5.502, 10.023], [4.536, 1.378, 8.644], [9.944, 0.983, 6.936], [3.575, 8.362, 7.268], [9.256, 5.884, 13.151], [6.461, 5.6, 5.991], [4.34, 3.878, 12.012], [6.073, 9.755, 6.662], [5.316, 1.567, 12.654], [9.519, 5.755, 8.556], [6.605, 8.215, 6.51], [3.15, 3.108, 7.027], [6.627, 10.364, 8.077], [1.504, 2.949, 8.956], [10.481, 7.232, 6.665], [4.618, 1.422, 23.146], [6.595, 8.604, 16.336], [1.116, 8.143, 24.535], [1.114, 9.397, 22.952], [9.817, 10.186, 21.195], [6.365, 5.559, 23.435], [0.629, 5.83, 15.099], [1.118, 6.672, 23.148], [6.364, 4.184, 24.905], [8.112, 9.399, 22.952], [9.866, 5.56, 23.435], [4.618, 2.892, 24.537], [6.271, 8.092, 21.15], [1.049, 3.825, 20.859], [9.622, 4.713, 14.729], [9.823, 5.322, 21.323], [8.115, 6.675, 23.145], [6.333, 6.127, 17.65], [4.794, 2.706, 19.292], [1.119, 4.146, 22.955], [0.682, 7.696, 20.181], [6.334, 0.223, 21.264], [2.636, 6.575, 19.698], [1.218, 9.506, 20.734], [2.918, 1.468, 19.372], [2.868, 1.744, 24.963], [2.865, 4.185, 24.914], [2.773, 9.982, 14.012], [8.244, 3.85, 20.85], [9.861, 1.746, 24.962], [2.868, 6.996, 24.963], [6.352, 5.288, 21.295], [6.481, 2.75, 21.089], [6.449, 6.577, 19.686], [1.078, 5.258, 19.433], [6.365, 9.436, 24.911], [8.116, 1.427, 23.137], [4.616, 6.674, 23.144], [2.976, 0.162, 21.272], [9.863, 0.309, 23.436], [4.569, 4.089, 20.853], [6.364, 6.993, 24.962], [9.866, 6.995, 24.961], [4.622, 9.398, 22.95], [4.613, 4.147, 22.954], [2.865, 0.31, 23.435], [5.309, 8.348, 18.835], [9.868, 2.769, 20.898], [1.115, 1.422, 23.152], [4.674, 9.291, 20.791], [4.617, 8.143, 24.535], [10.245, 6.566, 17.517], [2.866, 9.436, 24.904], [8.116, 2.893, 24.531], [1.043, 1.745, 14.11], [2.855, 2.799, 20.931], [8.116, 4.151, 22.949], [6.37, 1.742, 24.96], [8.115, 8.144, 24.536], [9.864, 4.187, 24.907], [6.368, 0.307, 23.435], [2.824, 5.264, 21.372], [7.776, 2.494, 18.852], [9.811, 6.392, 19.476], [7.981, 9.376, 20.762], [9.778, 9.304, 18.114], [1.116, 2.895, 24.54], [8.779, 0.093, 16.038], [2.867, 5.557, 23.44], [9.861, 9.437, 24.908], [2.79, 7.612, 15.184], [1.314, 2.814, 18.951], [4.673, 0.234, 19.18], [0.843, 8.775, 16.107], [4.351, 7.758, 13.015], [10.025, 1.403, 17.646], [8.466, 3.135, 15.867], [5.626, 9.739, 17.546], [2.288, 5.021, 16.98], [3.142, 2.14, 17.292], [1.314, 6.842, 16.564], [1.403, 0.561, 15.829], [2.818, 2.211, 13.444], [1.746, 3.279, 17.178], [6.29, 1.531, 19.627], [5.015, 6.22, 15.032], [8.283, 7.716, 19.729], [0.638, 3.097, 15.622], [4.015, 9.812, 16.517], [3.062, 8.157, 20.821], [8.257, 1.754, 17.033], [2.5, 9.624, 15.532], [2.498, 7.432, 17.928], [6.361, 1.041, 17.162], [8.105, 5.202, 19.366], [1.634, 10.483, 19.067], [10.253, 10.219, 16.916], [6.567, 6.718, 15.992], [4.507, 5.679, 19.554], [7.256, 10.282, 19.048]]}, "structure_after_r2SCAN": {"cell_angstrom": [10.5, 10.5, 30.0], "elements": "O O O O O O O O O O Si O O Si O Si O Si Si Si O O Si O Si Si O O O O O O O O O Si Si Si Si O O O O Si Si Si Si O O O O O O Si O Si Si Si O Si Si O O O Si O O O O O O O O O Hf O O Hf O O O O Hf Hf O Hf Hf O O O O O O O Hf Hf Hf O O O Hf O O O O Hf O O O O O Hf Hf O O O O Hf O O O Hf Hf O O Hf Hf O O O Hf O Hf O O Hf Hf O Hf O Hf O O O O O O O O Ta O O Ta O O Ta Ta O O O O O Ta V O O O O V Ta O O", "tags": "1111110101100110011011001100011111101000000011001010110101000101010000002122121222221111211211111221122111122212122222112121221122222111112122111111111111111111111111111111", "positions_angstrom": [[1.831, 4.674, 11.446], [5.66, 7.896, 10.719], [9.765, 10.176, 10.899], [1.524, 0.364, 9.681], [9.842, 4.464, 10.759], [10.322, 0.459, 13.402], [4.453, 9.65, 6.798], [8.151, 6.032, 15.55], [8.537, 1.467, 6.35], [8.716, 6.912, 10.825], [3.33, 5.143, 11.84], [7.376, 3.233, 5.037], [0.946, 4.693, 7.039], [3.796, 6.89, 14.233], [5.926, 0.113, 10.614], [6.876, 3.673, 8.96], [5.668, 2.308, 6.562], [6.343, 0.444, 12.144], [1.85, 1.871, 10.146], [7.638, 4.477, 6.078], [7.445, 4.759, 9.989], [6.972, 2.129, 9.444], [7.037, 1.801, 5.822], [3.736, 7.984, 8.858], [3.962, 2.367, 12.277], [10.501, 10.302, 9.506], [4.227, 7.091, 6.451], [0.634, 2.072, 6.63], [2.06, 8.692, 6.932], [8.999, 8.688, 12.827], [3.118, 5.719, 13.355], [3.935, 6.017, 10.603], [7.917, 0.709, 12.398], [0.778, 2.283, 11.307], [0.006, 3.582, 13.215], [10.15, 5.696, 7.062], [8.534, 7.171, 12.436], [1.544, 3.213, 7.368], [5.978, 0.838, 9.209], [6.539, 0.26, 5.445], [0.088, 8.867, 8.764], [5.784, 6.479, 8.427], [7.687, 3.846, 7.576], [4.573, 2.698, 7.688], [5.758, 8.083, 12.326], [4.794, 7.035, 9.65], [0.469, 8.68, 7.182], [9.09, 5.178, 5.937], [6.942, 7.106, 12.856], [5.279, 3.87, 8.602], [6.081, 9.552, 12.883], [10.352, 9.984, 6.406], [3.292, 1.879, 10.87], [9.256, 10.252, 12.427], [9.738, 0.863, 8.537], [0.465, 3.844, 11.678], [5.798, 6.813, 6.82], [8.888, 5.521, 10.02], [4.536, 1.378, 8.644], [9.944, 0.983, 6.936], [3.575, 8.362, 7.268], [9.263, 5.948, 13.144], [6.461, 5.6, 5.991], [4.36, 3.912, 12.027], [6.073, 9.755, 6.662], [5.346, 1.607, 12.648], [9.519, 5.755, 8.556], [6.605, 8.215, 6.51], [3.15, 3.108, 7.027], [6.627, 10.364, 8.077], [1.504, 2.949, 8.956], [10.481, 7.232, 6.665], [4.807, 1.842, 23.287], [6.668, 8.782, 16.433], [1.305, 8.563, 24.677], [1.302, 9.817, 23.094], [10.022, 10.549, 21.332], [6.554, 5.978, 23.576], [0.597, 6.016, 15.134], [1.307, 7.091, 23.289], [6.553, 4.604, 25.047], [8.301, 9.819, 23.094], [10.055, 5.98, 23.577], [4.807, 3.311, 24.678], [6.471, 8.488, 21.272], [1.226, 4.188, 21.017], [9.654, 4.83, 14.736], [10.004, 5.738, 21.47], [8.304, 7.094, 23.286], [6.459, 6.373, 17.784], [4.95, 3.042, 19.412], [1.308, 4.566, 23.097], [0.916, 8.056, 20.25], [6.514, 0.624, 21.39], [2.81, 6.919, 19.834], [1.416, 9.864, 20.857], [3.114, 1.83, 19.562], [3.057, 2.164, 25.104], [3.054, 4.605, 25.055], [2.854, 9.997, 14.061], [8.421, 4.282, 21.04], [10.05, 2.165, 25.104], [3.057, 7.415, 25.104], [6.559, 5.686, 21.444], [6.684, 3.144, 21.164], [6.648, 6.938, 19.807], [1.251, 5.594, 19.592], [6.554, 9.855, 25.052], [8.305, 1.847, 23.278], [4.805, 7.094, 23.285], [3.166, 0.56, 21.396], [10.052, 0.729, 23.577], [4.754, 4.455, 20.993], [6.554, 7.413, 25.104], [10.055, 7.415, 25.103], [4.811, 9.818, 23.092], [4.802, 4.566, 23.096], [3.054, 0.729, 23.577], [5.501, 8.668, 18.958], [10.007, 3.17, 21.094], [1.304, 1.842, 23.294], [4.88, 9.667, 20.92], [4.806, 8.563, 24.676], [10.331, 6.912, 17.636], [3.055, 9.856, 25.046], [8.305, 3.313, 24.673], [1.035, 1.862, 14.074], [3.064, 3.199, 21.113], [8.305, 4.571, 23.091], [6.559, 2.162, 25.101], [8.304, 8.564, 24.678], [10.053, 4.607, 25.048], [6.557, 0.726, 23.576], [3.009, 5.664, 21.508], [7.909, 2.782, 18.82], [10.002, 6.76, 19.607], [8.186, 9.768, 20.875], [10.052, 9.74, 18.453], [1.305, 3.315, 24.681], [9.028, 0.224, 16.263], [3.056, 5.977, 23.581], [10.05, 9.856, 25.049], [2.775, 7.676, 15.232], [1.429, 3.05, 19.223], [4.884, 0.569, 19.26], [0.99, 8.968, 16.349], [4.358, 7.815, 13.049], [10.307, 1.81, 17.603], [8.489, 3.245, 15.868], [5.706, 9.983, 17.58], [1.896, 4.933, 17.116], [3.098, 2.283, 17.447], [1.407, 6.811, 16.672], [1.549, 0.74, 15.837], [2.84, 2.235, 13.432], [1.501, 3.112, 17.309], [6.473, 1.878, 19.742], [5.057, 6.389, 15.151], [8.485, 8.086, 19.881], [0.627, 3.217, 15.526], [4.088, 9.961, 16.595], [3.265, 8.556, 20.891], [8.384, 1.935, 17.099], [2.581, 9.736, 15.594], [2.749, 7.361, 17.914], [6.544, 1.178, 17.087], [8.292, 5.565, 19.497], [1.868, 10.794, 19.182], [10.525, 10.404, 17.092], [6.634, 6.886, 16.094], [4.712, 6.029, 19.724], [7.481, 10.682, 19.177]]}, "run_times": ["melt and quench of 2 cells with the learned potential PET-MAD, 64 runs (172 atoms): 2,149 to 5,078 s each on 4 vCPUs (AMD EPYC, Intel Xeon).", "r²SCAN relaxation, 128 runs (172 atoms): 144 to 738 s each on 16 vCPUs (AMD EPYC, Intel Xeon).", "HSE06 single point, 4 runs (172 atoms): 580 to 1,245 s each on 16 vCPUs (AMD EPYC, Intel Xeon)."]}